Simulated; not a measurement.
{"formula": "FrCdCmTe3", "space_group": "Cmcm", "property": "relaxed structure and formation energy", "method": {"name": "r²SCAN+rVV10", "program": "dft", "known_error": "On compounds of Pa to Cm in our tests, with or without rVV10, it missed over 50 measured formation enthalpies by 0.07 to 0.08 eV per atom and 147 volumes by 2.2% on average."}, "notes": ["DFT took every step of the relaxation. No distortion of lower symmetry was looked for, except any that an order of spins or orbitals brings, so the crystal may be unstable against one.", "The values with spin–orbit coupling rest on a further run, with no atom moved and the spins started along c. All the others leave it out. With Pa to Cm we haven't tested the coupling's effect on the formation energy against measurement, and it can differ much between functionals and between programs.", "The hull is built from a list of measured and predicted phases of these elements, in the same method. Most of those were relaxed by a learned potential and then loosely by DFT, which in a few left the potential's cell as it was.", "The density takes Cm's mass number as 247.", "A label such as Te1 counts that element's sites, in the structure's order.", "Our list of phases has no other structure of this formula, so none was compared.", "Nearly all the compounds of Cm and Fr from which the hull is built are copies of like elements' compounds, so a missing competing phase is likelier than usual.", "Francium and curium have no stable isotopes, so this crystal is radioactive.", "Its gap is called direct or indirect in the zone of the magnetic cell, which is twice as large as the crystal's primitive cell and folds its bands.", "The gap in r²SCAN+rVV10 is typically 20 to 30% too narrow, by our tests.", "With spin–orbit coupling a gap in r²SCAN+rVV10 is usually too narrow, so it needn't be nearer the real one than the gap without.", "r²SCAN+rVV10 can choose the wrong magnetic order, or give one to a crystal that really has none."], "caution": "Some of these results are doubtful; see the notes after them.", "structure": {"cell": {"a": 4.553, "b": 17.03, "c": 11.932}, "sites": [["Fr", "4c", 0, 0.2534, 0.25], ["Cd", "4c", 0, 0.5411, 0.25], ["Cm", "4a", 0, 0, 0], ["Te", "4c", 0, 0.9381, 0.25], ["Te", "8f", 0, 0.3759, 0.5478]], "relaxed_in": "r²SCAN+rVV10", "before_relaxation": {"source": "a guess, made by putting other elements into another crystal's structure, with its cell estimated from like compounds, by learned potentials and a fit to DFT's volumes", "space_group": "Cmcm", "cell": {"a": 4.632, "b": 17.239, "c": 12.101}, "sites": [["Fr", "4c", 0, 0.2496, 0.25], ["Cd", "4c", 0, 0.5361, 0.25], ["Cm", "4a", 0, 0, 0], ["Te", "4c", 0, 0.9343, 0.25], ["Te", "8f", 0, 0.3785, 0.5502]]}}, "values": {"formation_energy_eV_per_atom": -1.234, "energy_above_hull_meV_per_atom": 0, "band_gap_eV": 1.98, "gap_is_direct": false, "least_direct_gap_eV": 1.99, "density_g_per_cm3": 6.93, "volume_Å3_per_atom": 38.55, "magnetic_order": "antiferromagnetic", "kind_of_order_is_decided_in_this_method": true, "net_moment_μB_per_formula_unit": 0.0, "formation_energy_with_spin_orbit_eV_per_atom": -1.219, "band_gap_with_spin_orbit_eV": 1.56, "dimensions_of_bonding": 3, "is_polar": false, "nearest_neighbours_Å": {"Cd–Te": 2.8, "Cm–Te": 3.16, "Fr–Te": 3.88}, "neighbours": {"Fr": "8 Te (2 at 3.88, 4 at 3.98 and 2 at 4.12 Å)", "Cd": "4 Te (2 at 2.80 and 2 at 2.87 Å) [CdTe₄ tetrahedron, angles 105 to 119°]", "Cm": "6 Te at 3.16 Å [CmTe₆ octahedron, angles 87 to 93°]", "Te1": "2 Cd at 2.87 Å (105° apart), 2 Cm at 3.16 Å and 2 Fr at 3.88 Å", "Te2": "1 Cd at 2.80 Å, 2 Cm at 3.16 Å and 3 Fr (2 at 3.98 and 1 at 4.12 Å)"}, "shortest_distances_of_other_pairs_Å": {"Cd–Cm": 3.82}, "lowest_mixture_of_other_formulas": [{"formula": "FrCmTe2", "space_group": "P6_3/mmc", "share_of_atoms": 0.667, "formation_energy_eV_per_atom": -1.543, "structure_is_by_analogy": true}, {"formula": "CdTe", "space_group": "F-43m", "share_of_atoms": 0.333, "formation_energy_eV_per_atom": -0.517, "structure_is_from": "the Materials Project"}], "energy_above_that_mixture_meV_per_atom": -33}, "notes_on_the_results": {"notes": ["Through its 4 Te, Cd shares edges with 4 Cm, and corners with 2 Cd (Cd–Te–Cd 105°). Through its 6 Te, Cm shares edges with 4 Cd and 2 Cm, and corners with 2 Cm (Cm–Te–Cm 141°). That count leaves out Fr.", "The formation energy is relative to bcc Fr (a calculated form, as the solid has never been made), hcp Cd, antiferromagnetic distorted double hcp Cm and trigonal Te.", "The relaxed crystal is itself among the listed phases, one built by analogy with a form of CsSmCdTe₃.", "Its band edges weren't searched for again with spin–orbit coupling, so its gap with that may be too wide."]}, "run_times": {"relaxation_and_ground_state": ["r²SCAN+rVV10 single point, 6 runs (12 atoms, spin-polarised): from 1.8 min (30 k-points, light settings) to 3.0 min (24 k-points, light settings) on 4 vCPUs (Intel Xeon), summing to 15 min.", "r²SCAN+rVV10 single point, 8 runs (24 atoms, spin-polarised): from 26 s (12 k-points, light settings) to 8.5 min (48 k-points) on 16 vCPUs, summing to 18 min.", "r²SCAN+rVV10 relaxation, 3 runs (spin-polarised): from 42 s (12 atoms, 96 k-points, 2 steps) to 1.8 min (24 atoms, 48 k-points, 3 steps) on 16 vCPUs (AMD EPYC), summing to 4.2 min.", "r²SCAN+rVV10 relaxation (24 atoms, 48 k-points, spin-polarised, 3 steps): 11 min on 32 vCPUs (Intel Xeon).", "r²SCAN+rVV10 single point with band energies, 3 runs (24 atoms, spin-polarised): from 39 s (8 k-points, bands at 10 k-points) to 5.0 min (48 k-points, bands at 54 k-points) on 16 vCPUs, summing to 7.1 min.", "r²SCAN+rVV10+SOC single point with band energies (24 atoms, 8 k-points, bands at 10 k-points): 7.2 min on 16 vCPUs (AMD EPYC).", "Together these used 17 vCPU-hours."]}}